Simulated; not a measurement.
{"formula": "La2MgGeO6", "space_group": "R-3", "property": "point defect", "of": {"defect": "interstitial H"}, "method": {"name": "HSE06 supercell at one k-point, with the atoms held where r²SCAN left them after a search in PBEsol, and corrected for its size", "program": "VASP 6.6.1, with our DFT code for the band gap and the permittivities, and pydefect 0.10.1 for the correction", "known_error": "Hydrogen's levels were 0.09 eV from measured ones on average in eight semiconductors, though in wide gaps it came out deep where a shallow state is also seen."}, "notes": ["Charges from +1 to −1 were calculated, in a supercell of 70 atoms whose images lie 9.5 Å apart. There, at one mean-value k-point, away from Γ, VASP relaxed ten defect structures with PBEsol, and then, with r²SCAN, the best at each charge that the defect held. A relaxation stops, often at its first step in the second functional, once it is predicted to gain under 4 meV more in the first or 8 meV in the second, and that gain is counted. One that runs out of steps may have up to 50 meV left. The size correction (after Kumagai and Oba) uses a static permittivity of 22 to 33 by axis.", "Only its likeliest places were calculated, so a lower one may have been missed. Only the nearest neighbours are listed, so longer bonds may be left out.", "The remaining notes are on the crystal's structure and ground state.", "The gap in r²SCAN is typically 20 to 30% too narrow, by our tests."], "caution": "Some of these results are doubtful; see the notes after them.", "values": {"host_band_gap_eV": 6.0, "stable_charges": [1, -1], "transition_levels": [{"charges": "+1/-1", "above_valence_band_eV": 4.11, "below_conduction_band_eV": 1.88}]}, "structure": {"cell": {"a": 5.521, "c": 13.334}, "sites": [["La", "6c", 0, 0, 0.2506], ["Mg", "3a", 0, 0, 0], ["Ge", "3b", 0, 0, 0.5], ["O", "18f", 0.0148, 0.4494, 0.2477]], "relaxed_in": "r²SCAN", "starting_structure": "a measured one from the Crystallography Open Database"}, "ground_state": {"method": "r²SCAN", "program": "our DFT code", "energy_above_hull_meV_per_atom": 0, "magnetic_order": "none"}, "notes_on_the_results": {"notes": ["VASP then ran HSE06 on three of the defect's structures and on the perfect cell, with the atoms held. Those are the states that were stable in r²SCAN or might become so, and the hybrid hasn't tested any other charge. The valence-band top is the perfect cell's highest level, moved by r²SCAN's step from its k-point to the true top, and the gap of 6.0 eV is HSE06's by our DFT code.", "As the Fermi level rises through the gap, the defect's charge goes from +1 to −1. (+1/−1) lies 4.11 eV above the valence-band top and 1.88 eV below the conduction-band bottom. It takes more than one electron at once (negative U), and there the charge 0 lies 1.16 eV higher.", "Counting from the valence-band top, the study from r²SCAN's energies, in the same gap, has (+1/−1) at 4.07 eV.", "At a charge of +1, it has 1 O at 0.98 Å. At a charge of −1, it has 1 Mg at 2.01 Å, 2 La at 2.09 Å and 4 O at 2.09 to 2.43 Å, and one O atom has moved 0.7 Å away from it.", "Much of the conduction-band bottom lies on La, whose 4f levels r²SCAN misplaces, so the defect's levels are less sure than usual.", "HSE06 often makes so wide a gap too narrow, by a few tenths of an eV or, in the widest, by over 2 eV, so levels may lie further from one edge or both than is given, and one just inside the true gap may be missed.", "The remaining notes are on the crystal's structure and ground state.", "The crystal's relaxation began in space group R3 with 10 atoms in the primitive cell, and ended within 0.03 Å of the higher symmetry of space group R-3."]}, "run_times": {"this_property": ["Our DFT code, r²SCAN single point, 2 runs (10 atoms): 4 s (80 k-points) and 6 s (7×7×7 k-mesh) on 4 vCPUs (AMD EPYC).", "Our DFT code, HSE06 single point with band energies (10 atoms, 50 k-points, bands at 3 k-points): 28 s on 16 vCPUs (AMD EPYC).", "Our DFT code, r²SCAN single point with band energies (10 atoms, 162 k-points, bands at 4 k-points): 7 s on 4 vCPUs (AMD EPYC).", "Our DFT code, r²SCAN DFPT Γ-point phonons, permittivity and Born charges with their ground state (10 atoms, 80 k-points, further k-points of its own for the field's response): 17 s on 16 vCPUs (AMD EPYC).", "pydefect, finite-size charge corrections, 12 runs: 2 to 3 s each on 4 vCPUs (AMD EPYC), summing to 27 s.", "Its runs, timed or not, include those on the perfect crystal, and the semilocal search for the defect's structures."]}}